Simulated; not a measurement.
{"title": "A matched pair for the selective deposition of Ru: RuO₄, with OctPO₃H₂ as the inhibitor, on TiN(100) and on Si₃N₄", "precursor": "RuO₄ [ruthenium tetroxide]", "inhibitor": "OctPO₃H₂ [octylphosphonic acid]", "co-reactant": "H₂ [hydrogen]", "series": ["Selective deposition: RuO₄ [ruthenium tetroxide], after each inhibitor, on two surfaces. The first is bare TiN(100), and the second is amorphous Si₃N₄ with 4.3 NH₂ and 4.3 NH per nm²"], "method": "Plane-wave PAW DFT, on periodic slabs. Learned potentials quenched any glass and proposed the poses and paths, and r²SCAN+rVV10 refined the lowest, so it gives the structures, bond lengths and charges. The other functionals' energies are single points on those structures, with hybrids only where the slab has a gap. A lower pose or path may exist, and only a few sorts of first reaction were searched. On a layer those were up to three sorts at what is left of the surface, and one attack on the inhibitor.", "known_errors": "Such calculations failed our test of whether they predict a measured selectivity. A kinetic rule, which we fixed beforehand, turned their energies into a call of growth on one surface, on the other, or with no selectivity. It was right for 22 of 50 published cases (44%), where always saying “no selectivity” is right for 25. Of the 25 selective cases it got 6 and had 3 backwards, and it called 9 of the other 25 selective. Where all the functionals agreed it was right for 19 of 38. On 24 further cases it got 11, as does that same guess. This tests the slabs, the energies and that rule together, and says nothing of any one energy's accuracy. The simpler comparisons of rates that are given here weren't tested themselves, and neither they nor the methods' agreement should be read as a forecast of whether or where a film grows. Each surface is one small, ideal patch, which is taken to stay as it is. A rate is that of the most reactive site that was found, however scarce, so a face with few such sites can seem as reactive as one with many. Steps, grain boundaries, dirt, later reactions, the precursor's decomposition in the gas and the growth of nuclei are left out, so a ratio of first steps' rates isn't a film's selectivity. This method's transition states missed our check against measurements: r²SCAN+rVV10 put 18 of 19, mostly of small molecules on silicon and metals, lower against the gas than experiments do, and was off by 0.38 eV on average (76% of their mean size, or 3.7 decades in a rate at 250 °C), and rev-vdW-DF2 by 0.30 eV (59%). A second check judged r²SCAN+rVV10's mean errors by pass marks that we fixed beforehand. Its measurements are mostly of small molecules, and its desorptions mostly of weakly bound ones, near 200 K. The 55 free-energy barriers to desorption from metals were 22% off, mostly too high, which passes, but is no better than guessing one value for all (rev-vdW-DF2 was 30% off, mostly too low, and misses). Without Au and Ag r²SCAN+rVV10's error is 32%, which would miss. The 31 on bare oxides and graphite were 18% off, which passes (rev-vdW-DF2 was 29% off, and misses). The 20 prefactors of desorption were 1.5 decades off, mostly too high, which only just passes, but is no better than guessing one value for all. The 16 free-energy barriers to a first reaction on metals were 26% off, mostly too low, which misses (rev-vdW-DF2 was 26% off, mostly too low, and misses). The 14 free-energy barriers to a layer's decomposition on metals were 51% off, mostly too high, which misses, and is no better than guessing one value for all (rev-vdW-DF2 was 50% off, and misses). The worst was four times too high, in a perfect layer that left its fragments no free site, and 3 more layers gave no value. The 10 chances that a precursor reacts at a collision were 4.2 decades off, too high in 8, which misses, and is no better than guessing one value for all (rev-vdW-DF2 was 4.0 decades off, too high in 8, and misses). About half of those references are our estimates from the dose that saturates a face, whereas the calculation is for its best site. The 12 chances that H₂ or CH₄ reacts at a collision with a metal were 1.6 decades off, too high in 12, which passes (rev-vdW-DF2 was 1.0 decades off, too high in 10, and passes). The 43 full layers' densities were 27% off, which misses. On metals the outcome was right for 42 of 43 molecules that react on heating, and 18 of 27 that leave whole, which misses. Another 5 of its slowest cases hadn't ended. No rate was checked for a precursor of Mo, Ru or Hf, on a native oxide, or for any precursor on a layer. The Si₃N₄ slab isn't in its lowest form. The values here count from the slab as it was prepared, unless they say otherwise.", "definitions": "Energies are electronic ones, in eV, with no zero-point term. A binding energy, a top and a reaction energy count from the surface and the molecule apart, and are negative where they lie lower. A reaction's top is its highest saddle, or what stands in for one, and its products may lie higher still. Its barrier is that top above the whole molecule's bound state, as it's given. No barrier was searched between that state and the gas or a path's start, so the desorption barrier is taken as the binding's size. A reaction's values are those of the site where its path was followed, and its product may lie lower at another. A table of the fastest reaction's rates takes each method's own fastest at each temperature. But on a layer each reaction's way in from the gas was followed too, and gives the top where it's the harder step. A layer's loss counts from the intact layer, with any co-reactant apart. It's that of one of the better-held molecules, so a weaker one may go sooner, and the last ones later. A method that has no value for it is given r²SCAN+rVV10's in the fates. Those and the uptakes are a freshly dosed layer's, before any co-reactant. A star marks what is bound to the surface, and ·H a molecule or ligand that has taken up a hydrogen.", "rates": {"about": "Rates are by transition-state theory, from each named method's energies on r²SCAN+rVV10's structures, with a value for each temperature. The spread is the range of the methods' logarithms. rev-vdW-DF2 and optB88-vdW are close kin, so their agreement shows little. Gases are ideal, with their translation, rigid rotation, symmetry number and spin. Calculated vibrations are r²SCAN+rVV10's harmonic ones, of the whole molecule and of the surface's light atoms that it engages. A small imaginary one counts as real, and any under 50 cm⁻¹ is raised to that. Vibrations from the clean face are r²SCAN+rVV10's harmonic ones for the same sort of state without the inhibitor, so they leave out any entropy that crowding takes. Estimated vibrations come from a rule of ours, which turns a gas's rigid motions into soft vibrations and is fitted to calculated ones, so their prefactors are only typical ones. On 919 calculated states, most of them outside that fit, it misses the free energy's thermal part by 12% on average (about 13-fold in a rate at 280 °C), and by far more with bulky ligands, so it's shifted to match a like calculated state where there is one. Every site is taken to cover 0.2 nm², to match the calculated one, to ignore its neighbours and to trap each molecule that strikes it while it's empty. Desorption follows from that by detailed balance. “At once” marks a constant over kT/h, about 10¹³ s⁻¹, where this theory fails and no spread is given. A reaction's rate is how fast an unreacted site is converted for good, if that were its only reaction. A product can fall back until its by-product leaves, or until a further step uses it up, which is assumed to take a second. Only the time that a site spends unreacted is counted, so a rate can exceed that step's. A reaction with no barrier, whose product lies below the bound molecule, is taken straight from the gas, with no wait as that molecule, so its rate is an upper limit. A layer's group that leaves as a molecule counts as lost only once it's in the gas. An H atom that splits off an arriving molecule on a metal is assumed not to return. The rate includes the wait for a molecule, so it can't exceed the collisions, and methods that all reach that limit may still differ on the barrier. Tunnelling, other conformers and a weakly bound molecule's free gliding are left out, so the spread isn't the whole error. These are single steps on an ideal face, and not rates of growth.", "celsius": [150, 250, 350], "pressures_Pa": {"precursor": 10, "inhibitor": 100, "co-reactant": 100}}, "surfaces": {"TiN(100)": {"is": "bare TiN(100)", "work_function_eV": {"r²SCAN+rVV10": 2.79}}, "Si₃N₄": {"is": "amorphous Si₃N₄ with 4.3 NH₂ and 4.3 NH per nm²", "note": "This is one patch of 1.2 nm² of one glass, whose sites differ from each other and from other patches'. Its top has tetrahedra that share an edge, which may be unusually reactive.", "slab's_band_edges_from_the_vacuum_eV": {"r²SCAN+rVV10": {"highest_filled": -4.53, "lowest_empty": -0.76}, "HSE06-D3(BJ)": {"highest_filled": -5.15, "lowest_empty": -0.75}}}}, "precursor_on_the_clean_surfaces": {"TiN(100)": {"cell": "1.16 nm², 104 atoms before the gas, 3×3 k-points and 540 eV", "doubts": ["Some of these results are doubtful; see the notes after them."], "whole_molecule": {"held_by": "4 bonds between its O and the face's Ti and 1 bond between its Ru and the face's N", "shortest_distances_Å": {"its O to the face's Ti": 1.73, "its Ru to the face's N": 1.98}, "its_most_stretched_bond": "Ru–O, by 22%", "bader_charge_of_the_bound_molecule_e": -2.63, "binding_energy_eV": {"r²SCAN+rVV10": -8.75, "rev-vdW-DF2": -7.29, "optB88-vdW": -7.72, "spread": "1.46 eV (17%)"}, "vibrations": "calculated", "desorption": {"log10_rate_constant_per_second": {"r²SCAN+rVV10": [-85.8, -66.1, -52.7], "rev-vdW-DF2": [-68.4, -51.9, -40.8], "optB88-vdW": [-73.5, -56.1, -44.3], "spread": [17.4, 14.2, 11.9]}}}, "fastest_reaction_by_r²SCAN+rVV10_at_250_C": {"equation": "RuO₄ → RuO₂* + O* + O*, in which further bonds part too", "doubts": ["Some of these results are doubtful; see the notes after them."], "sort": "scission of its Ru–O bond", "lengths_at_its_top_Å": {"Ru–O, parting": 2.93}, "bader_charge_of_the_gas's_atoms_at_its_end_e": -3.13, "barrier_eV": {"r²SCAN+rVV10": 1.77, "rev-vdW-DF2": 1.67, "optB88-vdW": 1.65, "spread": "0.12 eV (7%)"}, "top_eV": {"r²SCAN+rVV10": -6.99, "rev-vdW-DF2": -5.62, "optB88-vdW": -6.07, "spread": "1.37 eV (20%)"}, "reaction_energy_eV": {"r²SCAN+rVV10": -7.85, "rev-vdW-DF2": -6.43, "optB88-vdW": -6.95, "spread": "1.42 eV (18%)"}, "vibrations": "calculated", "notes_on_the_results": {"doubts": ["By r²SCAN+rVV10 at 250 °C its product mostly falls back, so its rate rests on the assumed further step, and would be higher if that is quicker.", "One of its bonds parts where no saddle was located, so its saddle is that of another stage.", "Bonds other than its own changed too, and the energies include that."]}}, "notes_on_the_results": {"doubts": ["The bound molecule has a bond far longer than in the gas (Ru–O, by 22%), so it's only loosely called whole."]}}, "Si₃N₄": {"cell": "1.16 nm², 105 atoms before the gas, 1×1 k-points and 540 eV", "doubts": ["Some of these results are doubtful; see the notes after them."], "whole_molecule": {"held_by": "2 bonds between its O and the face's Si and 2 bonds between its Ru and the face's N", "shortest_distances_Å": {"its O to the face's Si": 1.71, "its Ru to the face's N": 2.25}, "its_most_stretched_bond": "Ru–O, by 12%", "bader_charge_of_the_bound_molecule_e": -1.37, "binding_energy_eV": {"r²SCAN+rVV10": -1.02, "rev-vdW-DF2": -0.7, "optB88-vdW": -0.89, "HSE06-D3(BJ)": -0.78, "spread": "0.32 eV (31%)"}, "vibrations": "calculated", "desorption": {"log10_rate_constant_per_second": {"r²SCAN+rVV10": [6.9, 9.0, 10.4], "rev-vdW-DF2": [10.8, 12.2, 13.1], "optB88-vdW": [8.5, 10.3, 11.5], "HSE06-D3(BJ)": [9.8, 11.4, 12.4], "spread": [3.9, 3.2, 2.7]}}}, "fastest_reaction_by_r²SCAN+rVV10_at_250_C": {"equation": "RuO₄ → RuO₄*, with new covalent bonds", "doubts": ["Some of these results are doubtful; see the notes after them."], "sort": "a reaction in which the face's Si–N bond parts", "lengths_at_its_top_Å": {"Si–N, parting": 2.58, "O–N, forming": 2.94, "O–Si, forming": 3.66}, "bader_charge_of_the_gas's_atoms_at_its_end_e": -1.26, "barrier_eV": {"r²SCAN+rVV10": 1.43, "rev-vdW-DF2": 1.03, "optB88-vdW": 1.08, "HSE06-D3(BJ)": 1.33, "spread": "0.40 eV (28%)"}, "top_eV": {"r²SCAN+rVV10": 0.4, "rev-vdW-DF2": 0.33, "optB88-vdW": 0.19, "HSE06-D3(BJ)": 0.55, "spread": "0.36 eV (90%)"}, "reaction_energy_eV": {"r²SCAN+rVV10": -1.44, "rev-vdW-DF2": -0.91, "optB88-vdW": -1.12, "HSE06-D3(BJ)": -1.99, "spread": "1.08 eV (75%)"}, "vibrations": "calculated and estimated", "notes_on_the_results": {"doubts": ["Its top has no imaginary vibration among the atoms that were moved, so it's very flat, or needs more of the face to move.", "Its reaction energy is that of a lower form of the product, to which no way was calculated."]}}, "other_reactions": [{"equation": "N–H* + RuO₄ → N–RuO₃(OH)*", "doubts": ["Some of these results are doubtful; see the notes after them."], "r²SCAN+rVV10": {"reaction_energy_eV": -0.33}, "notes_on_the_results": {"doubts": ["At 250 °C its product mostly falls back.", "The total spin changes on its way, and that crossing wasn't calculated.", "A path with a saddle 0.94 eV lower was passed over, for its poorer product or its other stages."]}}], "notes_on_the_results": {"doubts": ["In r²SCAN+rVV10 both the bound molecule and the face have gained spin, so an electron has probably moved between them, and the binding includes that.", "D3's coefficients for Ru switch near these structures, by a step of about 0.11 eV for each such atom, so HSE06-D3(BJ)'s values are less sure.", "The program warned of the electronic state or energy of the bound molecule (changed order)."]}}}, "inhibitor_on_the_clean_surfaces": {"TiN(100)": {"cell": "1.78 nm², 160 atoms before the gas, 3×3 k-points and 540 eV", "doubts": ["Some of these results are doubtful; see the notes after them."], "whole_molecule": {"held_by": "1 bond between its P and the face's N, 3 bonds between its O and the face's Ti and 1 hydrogen bond between its H and the face's N", "shortest_distances_Å": {"its P to the face's N": 1.66, "its O to the face's Ti": 2.1, "its H to the face's N": 2.38}, "its_most_stretched_bond": "P–O, by 16%", "bader_charge_of_the_bound_molecule_e": -0.1, "binding_energy_eV": {"r²SCAN+rVV10": -2.24, "rev-vdW-DF2": -1.81, "optB88-vdW": -2.08, "spread": "0.43 eV (19%)"}, "vibrations": "calculated", "desorption": {"log10_prefactor_per_second_at_250_C": 22.8, "log10_rate_constant_per_second": {"r²SCAN+rVV10": [-3.1, 1.9, 5.2], "rev-vdW-DF2": [2.1, 6.1, 8.8], "optB88-vdW": [-1.1, 3.5, 6.6], "spread": [5.2, 4.2, 3.6]}}}, "fastest_reaction_by_r²SCAN+rVV10_at_250_C": {"equation": "OctPO₃H₂ → C₈H₁₈O₃P* + H*, by O–H scission, with the H going to the face's N", "doubts": ["Some of these results are doubtful; see the notes after them."], "sort": "scission of its O–H bond at the face's N", "bader_charge_of_the_gas's_atoms_at_its_end_e": -0.47, "reaction_energy_eV": {"r²SCAN+rVV10": -3.02, "rev-vdW-DF2": -2.54, "optB88-vdW": -2.87, "spread": "0.48 eV (16%)"}, "vibrations": "calculated", "notes_on_the_results": {"doubts": ["No barrier was found on the path to its product, so its rate is an upper limit.", "On its path the molecule comes near its periodic image, so the values include that contact."]}}, "log10_rate_of_the_fastest_reaction_per_site_per_second": {"r²SCAN+rVV10": [5.3, 5.2, 5.2], "rev-vdW-DF2": [5.3, 5.2, 5.2], "optB88-vdW": [5.3, 5.2, 5.2], "spread": [0.0, 0.0, 0.0]}, "notes_on_the_results": {"doubts": ["The bound molecule comes within 2.5 Å of its periodic image, so its energy includes that contact.", "The bound molecule's P has become five-fold, by a covalent bond to the face's N. The binding includes that addition, and no barrier to it was searched for."]}}, "Si₃N₄": {"cell": "2.33 nm², 210 atoms before the gas, 1×1 k-points and 540 eV", "whole_molecule": {"held_by": "2 hydrogen bonds between its H and the face's N and 1 hydrogen bond between its O and the face's H", "shortest_distances_Å": {"its H to the face's N": 1.41, "its O to the face's H": 1.77}, "its_most_stretched_bond": "O–H, by 15%", "bader_charge_of_the_bound_molecule_e": -0.19, "binding_energy_eV": {"r²SCAN+rVV10": -1.89, "rev-vdW-DF2": -1.73, "optB88-vdW": -2.02, "HSE06-D3(BJ)": -2.05, "ωB97M-V": -1.81, "spread": "0.32 eV (17%)"}, "vibrations": "calculated", "desorption": {"log10_prefactor_per_second_at_250_C": 22.0, "log10_rate_constant_per_second": {"r²SCAN+rVV10": [-0.4, 3.9, 6.8], "rev-vdW-DF2": [1.5, 5.4, 8.1], "optB88-vdW": [-2.0, 2.6, 5.7], "HSE06-D3(BJ)": [-2.4, 2.3, 5.5], "ωB97M-V": [0.5, 4.6, 7.4], "spread": [3.9, 3.1, 2.6]}}}, "fastest_reaction_by_r²SCAN+rVV10_at_250_C": {"equation": "NH₂* + OctPO₃H₂ → C₈H₁₈O₃P* + NH₃", "sort": "condensation of its O–H with the face's N–H group", "lengths_at_its_top_Å": {"O–H, parting": 1.95, "H–N, forming": 1.02, "Si–O, forming": 2.4}, "barrier_eV": {"r²SCAN+rVV10": 0.63, "rev-vdW-DF2": 0.6, "optB88-vdW": 0.59, "HSE06-D3(BJ)": 0.73, "ωB97M-V": 0.52, "spread": "0.21 eV (33%)"}, "top_eV": {"r²SCAN+rVV10": -1.26, "rev-vdW-DF2": -1.13, "optB88-vdW": -1.43, "HSE06-D3(BJ)": -1.33, "ωB97M-V": -1.29, "spread": "0.30 eV (24%)"}, "reaction_energy_with_the_by_product_in_the_gas_eV": {"r²SCAN+rVV10": -1.31, "rev-vdW-DF2": -1.15, "optB88-vdW": -1.46, "HSE06-D3(BJ)": -1.36, "ωB97M-V": -1.42, "spread": "0.31 eV (24%)"}, "desorption_barrier_of_the_by_product_eV": {"r²SCAN+rVV10": 0.89, "rev-vdW-DF2": 0.77, "optB88-vdW": 0.81, "HSE06-D3(BJ)": 0.88, "ωB97M-V": 0.75, "spread": "0.14 eV (16%)"}, "vibrations": "calculated", "log10_prefactor_per_second_at_250_C": 11.7, "notes_on_the_results": {"doubts": ["Bonds other than its own changed too, and the energies include that."]}}, "log10_rate_of_the_fastest_reaction_per_site_per_second": {"r²SCAN+rVV10": [3.0, 4.6, 4.1], "rev-vdW-DF2": [3.3, 4.5, 3.1], "optB88-vdW": [3.4, 4.8, 5.0], "HSE06-D3(BJ)": [1.8, 3.7, 4.4], "ωB97M-V": [4.2, 5.1, 4.4], "spread": [2.4, 1.4, 1.9]}, "other_reactions": [{"equation": "OctPO₃H₂ → C₈H₁₈O₃P* + H*, by O–H scission, opening one of the face's Si–N bonds", "doubts": ["Some of these results are doubtful; see the notes after them."], "r²SCAN+rVV10": {"reaction_energy_eV": -2.08}, "notes_on_the_results": {"doubts": ["At 250 °C its product mostly falls back.", "One of its bonds parts where no saddle was located, so its saddle is that of another stage."]}}]}}, "inhibitor_layers": {"TiN(100)": {"form": "a layer of PC₈H₁₈O₃ from OctPO₃H₂, held by O–Ti bonds (OctPO₃H₂ → PC₈H₁₈O₃* + ½ H₂)", "doubts": ["Some of these results are doubtful; see the notes after them."], "molecules_in_the_cell": 9, "molecules_per_nm2": 5.0, "height_Å": 13.1, "bonds_to_the_face": {"O–Ti": {"for_each_molecule": 2.0, "mean_Å": 2.05}}, "share_of_the_face_hidden_from_above": 1.0, "widest_opening_from_above_Å": 0.3, "widest_opening_with_one_missing_Å": 0.0, "energy_of_adding_the_first_eV": {"r²SCAN+rVV10": -3.73, "rev-vdW-DF2": -3.21, "optB88-vdW": -3.6, "spread": "0.52 eV (14%)"}, "loss_by_heat": {"equation": "4 PC₈H₁₈O₃* → P₂C₁₆H₃₄O₅* + PC₈H₁₉O₃* + PC₈H₁₇O₃* + H₂O*", "doubts": ["An acid's layer on a metal may also decompose by C–H scission, which wasn't searched, and so may go far sooner than this.", "Some of these results are doubtful; see the notes after them."], "top_eV": {"r²SCAN+rVV10": 2.08, "rev-vdW-DF2": 1.8, "optB88-vdW": 1.75, "spread": "0.33 eV (16%)"}, "reaction_energy_eV": {"r²SCAN+rVV10": 1.47, "rev-vdW-DF2": 1.31, "optB88-vdW": 1.3, "spread": "0.17 eV (12%)"}, "vibrations": "calculated and estimated", "log10_rate_of_crossing_its_top_per_molecule_per_second": {"r²SCAN+rVV10": [-11.4, -6.6, -3.4], "rev-vdW-DF2": [-8.0, -3.9, -1.2], "optB88-vdW": [-7.5, -3.5, -0.8], "spread": [3.9, 3.1, 2.6]}, "notes_on_the_results": {"doubts": ["By r²SCAN+rVV10 at 250 °C its product mostly falls back, so its rate of crossing is an upper limit on its decomposing by this path.", "A stretch of its way has no located saddle, and a higher one may lie there.", "Its saddle is very loose, or another motion's.", "Bonds other than its own changed too, and the energies include that.", "In 4 PC₈H₁₈O₃* → P₂C₁₆H₃₄O₅* + PC₈H₁₉O₃* + PC₈H₁₇O₃* + H₂O* nothing was followed to the gas. Its products lie where the path ended, which may be far above their lowest places. So the molecule may decompose nearly as fast as it crosses that top."]}}, "loss_by_H₂": {"equation": "C₈H₁₈O₃P* + H₂ → OctPO₃H₂ + H*", "doubts": ["Some of these results are doubtful; see the notes after them."], "top_eV": {"r²SCAN+rVV10": 1.41, "rev-vdW-DF2": 1.54, "optB88-vdW": 1.58, "spread": "0.17 eV (12%)"}, "note": "In r²SCAN+rVV10 its top is crossed far faster than this, and the rate is set by the escape of what leaves.", "reaction_energy_with_the_by_product_adsorbed_eV": {"r²SCAN+rVV10": 1.14, "rev-vdW-DF2": 1.25, "optB88-vdW": 1.29, "spread": "0.15 eV (13%)"}, "reaction_energy_with_the_by_product_in_the_gas_eV": {"r²SCAN+rVV10": 4.43, "rev-vdW-DF2": 4.13, "optB88-vdW": 4.82, "spread": "0.69 eV (16%)"}, "vibrations": "calculated", "log10_rate_per_molecule_per_second": {"r²SCAN+rVV10": [-39.6, -29.4, -22.5], "rev-vdW-DF2": [-35.9, -26.4, -20.0], "optB88-vdW": [-44.2, -33.1, -25.6], "spread": [8.3, 6.7, 5.6]}, "notes_on_the_results": {"doubts": ["Its saddle is very loose, or another motion's."]}}, "notes_on_the_results": {"doubts": ["One more molecule wasn't tried, as the search stops at 20 molecules or 440 atoms, so the layer may not be full.", "The program warned of the cell with 8 molecules (density in vacuum).", "The program warned of the cell with 9 molecules (density in vacuum).", "The program warned of the layer with a hole (density in vacuum)."]}}, "Si₃N₄": {"form": "a layer of PC₈H₁₈O₃ from OctPO₃H₂, held by O–Si bonds, in place of some of the face's NH₂ (OctPO₃H₂ + NH₂* → PC₈H₁₈O₃* + NH₃)", "molecules_in_the_cell": 5, "molecules_per_nm2": 4.3, "height_Å": 10.4, "bonds_to_the_face": {"O–Si": {"for_each_molecule": 1.0, "mean_Å": 1.64}}, "hydrogen_bonds": {"the face's N–H to its O": {"for_each_molecule": 0.8, "mean_Å": 1.86}}, "share_of_the_face_hidden_from_above": 1.0, "widest_opening_from_above_Å": 0.0, "widest_opening_with_one_missing_Å": 0.2, "face's_protons_left_in_the_cell": {"N–H": 6}, "energy_of_adding_the_first_eV": {"r²SCAN+rVV10": -1.85, "rev-vdW-DF2": -1.72, "optB88-vdW": -2.02, "HSE06-D3(BJ)": -2.02, "ωB97M-V": -1.92, "spread": "0.30 eV (16%)"}, "loss_by_heat": {"equation": "C₈H₁₈O₃P* + H* → C₈H₁₈ + HO₃P*", "doubts": ["Some of these results are doubtful; see the notes after them."], "top_eV": {"r²SCAN+rVV10": 2.9, "rev-vdW-DF2": 2.78, "optB88-vdW": 2.78, "HSE06-D3(BJ)": 3.06, "ωB97M-V": 3.01, "spread": "0.28 eV (10%)"}, "reaction_energy_with_the_by_product_in_the_gas_eV": {"r²SCAN+rVV10": 3.24, "rev-vdW-DF2": 3.04, "optB88-vdW": 3.38, "HSE06-D3(BJ)": 3.36, "ωB97M-V": 3.31, "spread": "0.34 eV (10%)"}, "vibrations": "calculated", "log10_rate_per_molecule_per_second": {"r²SCAN+rVV10": [-19.3, -13.0, -8.7], "rev-vdW-DF2": [-17.9, -11.9, -7.8], "optB88-vdW": [-18.6, -11.9, -7.8], "HSE06-D3(BJ)": [-21.2, -14.5, -10.0], "ωB97M-V": [-20.7, -14.1, -9.7], "spread": [3.3, 2.6, 2.2]}, "notes_on_the_results": {"doubts": ["The layer is crowded, in that its weakest molecule gains 0.5 eV less than a lone one in r²SCAN+rVV10. Any one molecule's loss can relieve that, so a fast loss may only thin the layer."]}}, "loss_by_H₂": {"equation": "C₈H₁₈O₃P* + H₂ → OctPO₃H₂ + H*", "doubts": ["Some of these results are doubtful; see the notes after them."], "top_eV": {"r²SCAN+rVV10": 2.6, "rev-vdW-DF2": 2.45, "optB88-vdW": 2.49, "HSE06-D3(BJ)": 2.62, "ωB97M-V": 2.72, "spread": "0.27 eV (10%)"}, "reaction_energy_with_the_by_product_in_the_gas_eV": {"r²SCAN+rVV10": 3.25, "rev-vdW-DF2": 3.04, "optB88-vdW": 3.64, "HSE06-D3(BJ)": 3.2, "ωB97M-V": 3.38, "spread": "0.60 eV (18%)"}, "vibrations": "calculated", "log10_rate_per_molecule_per_second": {"r²SCAN+rVV10": [-28.1, -21.7, -17.5], "rev-vdW-DF2": [-26.1, -20.2, -16.3], "optB88-vdW": [-32.5, -23.9, -18.1], "HSE06-D3(BJ)": [-28.0, -21.8, -17.6], "ωB97M-V": [-29.6, -22.8, -18.5], "spread": [6.4, 3.7, 2.2]}, "notes_on_the_results": {"doubts": ["This is of H₂'s binding. No bound state of the whole molecule was found.", "The layer is crowded, in that its weakest molecule gains 0.5 eV less than a lone one in r²SCAN+rVV10. Any one molecule's loss can relieve that, so a fast loss may only thin the layer."]}}}}, "precursor_on_a_full_layer": {"TiN(100)": {"cell": "1.78 nm², with 430 atoms in the slab and its layer, 2×2 k-points and a cutoff of 540 eV", "whole_molecule": {"held_by": "bonding of its O to the face's Ti and hydrogen bonding of its O to an inhibitor's H", "shortest_distances_Å": {"its O to an inhibitor's H": 1.57, "its O to the face's Ti": 1.82}, "height_of_its_Ru_above_the_undisturbed_layer's_highest_heavy_atom_Å": -9.1, "bader_charge_of_the_bound_molecule_e": -1.78, "binding_energy_eV": {"r²SCAN+rVV10": -5.19, "rev-vdW-DF2": -3.82, "optB88-vdW": -4.28, "spread": "1.37 eV (26%)"}, "vibrations": "estimated", "desorption": {"log10_prefactor_per_second_at_250_C": 17.8, "log10_rate_constant_per_second": {"r²SCAN+rVV10": [-43.7, -32.0, -24.0], "rev-vdW-DF2": [-27.5, -18.8, -12.9], "optB88-vdW": [-32.9, -23.2, -16.6], "spread": [16.2, 13.2, 11.1]}}}, "fastest_reaction_by_r²SCAN+rVV10_at_250_C": {"equation": "[C₈H₁₇O₃P]H* + RuO₄ → [C₈H₁₇O₃P]RuO₃(OH)*, where the inhibitor's group is in square brackets", "doubts": ["Some of these results are doubtful; see the notes after them."], "sort": "an attack at the inhibitor's own O–H", "lengths_at_its_top_Å": {"O–H, parting": 1.03, "H–O, forming": 1.57, "Ru–O, forming": 3.13}, "barrier_eV": {"r²SCAN+rVV10": 1.15, "rev-vdW-DF2": 1.08, "optB88-vdW": 1.02, "spread": "0.13 eV (11%)"}, "top_eV": {"r²SCAN+rVV10": -4.04, "rev-vdW-DF2": -2.75, "optB88-vdW": -3.25, "spread": "1.29 eV (32%)"}, "reaction_energy_eV": {"r²SCAN+rVV10": -4.92, "rev-vdW-DF2": -3.51, "optB88-vdW": -4.01, "spread": "1.41 eV (29%)"}, "vibrations": "estimated", "log10_prefactor_per_second_at_250_C": 13.2, "notes_on_the_results": {"doubts": ["By r²SCAN+rVV10 at 250 °C its product mostly falls back, so its rate rests on the assumed further step, and would be higher if that is quicker.", "The single point of the reaction's top lies 0.06 eV below the run that made its structure, so the two are probably in different electronic states."]}}, "log10_rate_of_the_fastest_reaction_per_site_per_second": {"r²SCAN+rVV10": [-3.0, -2.3, -1.7], "rev-vdW-DF2": [-3.5, -2.6, -2.0], "optB88-vdW": [-2.9, -2.2, -1.7], "spread": [0.6, 0.4, 0.3]}, "other_reactions": [{"doubts": ["Its top is a structure with the whole precursor held where its way in between the inhibitors was hardest in the learned potential.", "Some of these results are doubtful; see the notes after them."], "r²SCAN+rVV10": {"reaction_energy_eV": -3.45}, "notes_on_the_results": {"doubts": ["Its top is a constrained structure, and no saddle.", "Other bonds changed too, or an inhibitor was pushed up, and the energies include that."]}}]}, "Si₃N₄": {"cell": "1.16 nm², with 240 atoms in the slab and its layer, 1×1 k-points and a cutoff of 540 eV", "not_searched": ["The clean face's reaction N–H* + RuO₄ → N–RuO₃(OH)* wasn't searched here."], "whole_molecule": {"held_by": "no bond or hydrogen bond, going by distances", "shortest_distances_Å": {"its Ru to an inhibitor's H": 3.06}, "height_of_its_Ru_above_the_undisturbed_layer's_highest_heavy_atom_Å": -1.3, "bader_charge_of_the_bound_molecule_e": -0.07, "binding_energy_eV": {"r²SCAN+rVV10": -0.47, "rev-vdW-DF2": -0.28, "optB88-vdW": -0.48, "HSE06-D3(BJ)": -0.39, "spread": "0.20 eV (43%)"}, "vibrations": "estimated", "desorption": {"log10_prefactor_per_second_at_250_C": 15.4, "log10_rate_constant_per_second": {"r²SCAN+rVV10": [11.1, 12.0, 12.5], "rev-vdW-DF2": ["at once", "at once", "at once"], "optB88-vdW": [11.0, 11.8, 12.4], "HSE06-D3(BJ)": [12.0, 12.7, "at once"]}}}, "fastest_reaction_by_r²SCAN+rVV10_at_250_C": {"equation": "[C₈H₁₇O₃P]H* + RuO₄ → [C₈H₁₇O₃P]ORuO₂(OH)*, where the inhibitor's group is in square brackets", "sort": "an attack at a C–H bond of the inhibitor's, whose carbon is bonded to C", "lengths_at_its_top_Å": {"C–H, parting": 1.46, "H–O, forming": 1.14, "C–O, forming": 2.52}, "barrier_eV": {"r²SCAN+rVV10": 1.03, "rev-vdW-DF2": 0.97, "optB88-vdW": 1.05, "HSE06-D3(BJ)": 0.89, "spread": "0.16 eV (16%)"}, "top_eV": {"r²SCAN+rVV10": 0.56, "rev-vdW-DF2": 0.68, "optB88-vdW": 0.56, "HSE06-D3(BJ)": 0.5, "spread": "0.18 eV (32%)"}, "reaction_energy_eV": {"r²SCAN+rVV10": -1.57, "rev-vdW-DF2": -1.19, "optB88-vdW": -1.32, "HSE06-D3(BJ)": -2.27, "spread": "1.08 eV (69%)"}, "vibrations": "calculated and estimated", "log10_prefactor_per_second_at_250_C": 12.4}, "log10_rate_of_the_fastest_reaction_per_site_per_second": {"r²SCAN+rVV10": [-5.3, -4.1, -3.3], "rev-vdW-DF2": [-6.7, -5.3, -4.2], "optB88-vdW": [-5.3, -4.1, -3.3], "HSE06-D3(BJ)": [-4.5, -3.5, -2.8], "spread": [2.2, 1.8, 1.4]}}}, "precursor_on_a_layer_with_one_molecule_missing": {"TiN(100)": {"cell": "1.78 nm², with 400 atoms in the slab and its layer, 2×2 k-points and a cutoff of 540 eV", "whole_molecule": {"held_by": "bonding of its O to the face's Ti and hydrogen bonding of its O to an inhibitor's H", "shortest_distances_Å": {"its O to an inhibitor's H": 1.52, "its O to the face's Ti": 1.77}, "height_of_its_Ru_above_the_undisturbed_layer's_highest_heavy_atom_Å": -9.0, "bader_charge_of_the_bound_molecule_e": -1.7, "binding_energy_eV": {"r²SCAN+rVV10": -5.22, "rev-vdW-DF2": -4.02, "optB88-vdW": -4.45, "spread": "1.20 eV (23%)"}, "vibrations": "estimated", "desorption": {"log10_prefactor_per_second_at_250_C": 17.8, "log10_rate_constant_per_second": {"r²SCAN+rVV10": [-44.0, -32.2, -24.2], "rev-vdW-DF2": [-29.7, -20.6, -14.5], "optB88-vdW": [-34.9, -24.8, -18.0], "spread": [14.3, 11.6, 9.7]}}}, "reactions": "No further reaction was searched, since in the learned potential the precursor reacts freely with the face itself. The products of scission of its Ru–O bond didn't keep their bonds as DFT relaxed them."}, "Si₃N₄": {"cell": "1.16 nm², with 213 atoms in the slab and its layer, 1×1 k-points and a cutoff of 540 eV", "doubts": ["Some of these results are doubtful; see the notes after them."], "not_searched": ["The clean face's reaction N–H* + RuO₄ → N–RuO₃(OH)* wasn't searched here."], "whole_molecule": {"held_by": "no bond or hydrogen bond, going by distances", "shortest_distances_Å": {"its Ru to an inhibitor's H": 3.15}, "height_of_its_Ru_above_the_undisturbed_layer's_highest_heavy_atom_Å": -1.3, "bader_charge_of_the_bound_molecule_e": -0.06, "binding_energy_eV": {"r²SCAN+rVV10": -0.54, "rev-vdW-DF2": -0.41, "optB88-vdW": -0.62, "HSE06-D3(BJ)": -0.51, "spread": "0.21 eV (39%)"}, "vibrations": "estimated", "desorption": {"log10_prefactor_per_second_at_250_C": 15.4, "log10_rate_constant_per_second": {"r²SCAN+rVV10": [10.3, 11.3, 11.9], "rev-vdW-DF2": [11.8, 12.5, 13.0], "optB88-vdW": [9.4, 10.5, 11.3], "HSE06-D3(BJ)": [10.7, 11.6, 12.2], "spread": [2.4, 2.0, 1.7]}}}, "fastest_reaction_by_r²SCAN+rVV10_at_250_C": {"equation": "[C₈H₁₇O₃P]H* + RuO₄ → [C₈H₁₇O₃P]ORuO₂(OH)*, where the inhibitor's group is in square brackets", "doubts": ["Some of these results are doubtful; see the notes after them."], "sort": "an attack at a C–H bond of the inhibitor's, whose carbon is bonded to C and P", "lengths_at_its_top_Å": {"C–H, parting": 1.45, "H–O, forming": 1.13, "C–O, forming": 2.51}, "barrier_eV": {"r²SCAN+rVV10": 1.17, "rev-vdW-DF2": 1.18, "optB88-vdW": 1.21, "HSE06-D3(BJ)": 1.13, "spread": "0.08 eV (7%)"}, "top_eV": {"r²SCAN+rVV10": 0.63, "rev-vdW-DF2": 0.77, "optB88-vdW": 0.59, "HSE06-D3(BJ)": 0.63, "spread": "0.18 eV (29%)"}, "reaction_energy_eV": {"r²SCAN+rVV10": -1.3, "rev-vdW-DF2": -0.91, "optB88-vdW": -1.04, "HSE06-D3(BJ)": -2.01, "spread": "1.10 eV (85%)"}, "vibrations": "calculated and estimated", "log10_prefactor_per_second_at_250_C": 11.9, "notes_on_the_results": {"doubts": ["Its saddle wasn't followed down to the reactants and the products.", "The search met a form of the layer that lies 0.25 eV below the one that it was given, and its energies count from that."]}}, "log10_rate_of_the_fastest_reaction_per_site_per_second": {"r²SCAN+rVV10": [-6.5, -5.2, -4.3], "rev-vdW-DF2": [-8.2, -6.6, -5.5], "optB88-vdW": [-6.1, -4.8, -4.1], "HSE06-D3(BJ)": [-6.5, -5.2, -4.2], "spread": [2.1, 1.8, 1.4]}, "notes_on_the_results": {"doubts": ["The search met a form of the layer that lies 0.25 eV below the one that it was given, and its energies count from that.", "The search took the layer to a still lower form. Relaxed alone in r²SCAN+rVV10, it lies 0.10 eV lower for the bound precursor, and that energy counts from it. No barrier to the layer's change was calculated.", "D3's coefficients for Ru switch near these structures, by a step of about 0.15 eV for each such atom, so HSE06-D3(BJ)'s values are less sure."]}}}, "comparison": {"about": "These are calculated steps on ideal slabs, and no forecast of whether or where a film grows, even where the methods agree. A rule that we built on such steps called 22 of 50 published cases of selective deposition rightly (44%), where always saying “no selectivity” gets 25. What follows comes from the same states as the rates above. The precursor's uptake is how often an empty site gains it for at least a second. Where the bound molecule stays that long, every collision is assumed to count, less any that a calculated saddle before that state turns back. Otherwise it's the collisions times the chance of its likeliest reaction that leaves its central atom there. It has a range where a product can fall back or carry that atom off, or where the whole molecule, if it ignored its neighbours, would fill most sites but leaves within a second, as the further step that uses that state up takes a second or no time. Where r²SCAN+rVV10 has a by-product leave within that second, its calculated exit is the further step, and gives no range. By our own criterion the inhibitor stays where a lone molecule takes the layer's form within 100 s at 100 Pa, and then can't return to the gas within a second. A form that loses an H to a metal, or an acidic one to a bare metallic nitride's N or a metal's adsorbed O (whose hop to the metal is assumed), stays instead unless it's over 0.2 eV uphill in free energy, with that H adsorbed or gone as H₂ at 0.1 Pa, and always where we lack the H's energy. The layer is then taken to be complete, unless heat removes one of its molecules, or takes one over the top of a scission on a metal (other than a β hydrogen's), within a second, which may only thin it, and the precursor then has no rate. Nor has it where a form that wouldn't last crosses such a top, or loses one of two fragments other than H, sooner than it returns to the gas. Otherwise, where no form stays the surface is taken to be clean, though a few molecules may still break there, and where only another form does, whose layer wasn't calculated, the precursor has no rate. A layer is full by our own cut-off on what a further molecule gains, and a missing molecule's site is as it was before the inhibitor came. Further bonds, cross-links and reactions of a molecule's leftover ligands are left out, and only a few sorts of loss were searched. A form that has given off a by-product is assumed not to return, though on a hydroxylated oxide it might, by taking a neighbouring OH's proton.", "the_inhibitor's_fate": {"TiN(100)": {"note": "These leave out a possible way of decomposing, which wasn't searched.", "r²SCAN+rVV10": ["stays", "stays", "stays"], "rev-vdW-DF2": ["stays", "stays", "stays"], "optB88-vdW": ["stays", "stays", "stays"]}, "Si₃N₄": {"r²SCAN+rVV10": ["stays", "stays", "stays"], "rev-vdW-DF2": ["stays", "stays", "stays"], "optB88-vdW": ["stays", "stays", "stays"], "HSE06-D3(BJ)": ["stays", "stays", "stays"], "ωB97M-V": ["stays", "stays", "stays"]}}, "log10_of_the_precursor's_uptake_on_TiN(100)_over_that_on_Si₃N₄": {"without the inhibitor": {"r²SCAN+rVV10": ["7.5 to 10.4", "6.9 to 9.2", "6.4 to 8.4"], "rev-vdW-DF2": [9.5, 9.0, "7.8 to 10.1"], "optB88-vdW": [7.9, 7.3, "6.7 to 8.4"], "spread": [2.5, 2.1, 1.7]}}, "at_250_C": {"the inhibitor": "By r²SCAN+rVV10, on TiN(100) the inhibitor stays, and on Si₃N₄ it stays. On TiN(100) the layer may decompose far sooner than calculated, by a scission that wasn't searched.", "without the inhibitor": "By r²SCAN+rVV10, on TiN(100) the precursor binds by 8.8 eV and stays, and is assumed to be taken up at every collision, which is an upper limit, as any barrier on its way in is left out. On TiN(100) its bound state already has a bond far longer than in the gas, and so is partly reacted. On Si₃N₄ the precursor is taken up by reacting (RuO₄ → RuO₄*, with new covalent bonds), at about 10^-5 s⁻¹, or at about 10^-3 s⁻¹ if the product of another path (N–H* + RuO₄ → N–RuO₃(OH)*), which can fall back, is used up at once. Its calculated uptake is at least tenfold faster on TiN(100) by all 3 methods."}}, "run_times": {"about": "Measured hours of all the calculations that this pair draws on, most of which other records share. A card is a GPU.", "programs": ["dft", "dft", "PET-MAD-S 1.6.0", "dft-python", "simple-dftd3 1.7"], "r²SCAN+rVV10": {"core_hours": 4365.87}, "rev-vdW-DF2": {"core_hours": 286.78}, "optB88-vdW": {"core_hours": 294.74}, "HSE06-D3(BJ)": {"core_hours": 144.78, "card_hours": 0.09}, "ωB97M-V": {"core_hours": 337.42, "card_hours": 0.03}, "searches, and other runs": {"core_hours": 1800.37, "card_hours": 0.36}}}